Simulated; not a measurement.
{"formula": "Ta2Ni", "space_group": "I4/mcm", "property": "surface energy and work function", "of": {"face": "(1 0 1)", "termination": "Ta, with Ni at 0.35 Å beneath it as cut"}, "method": {"name": "r²SCAN on a slab", "program": "dft", "known_error": "In our r²SCAN tests, work functions were 0.2 eV too low on average and up to 0.7 (37 faces of 16 crystals), and five elements' mean surface energies within 21% of measurement; compounds' are untested."}, "notes": ["The slab has no spin, so any moment that Ni would take up at the face is left out.", "The surface stress is rough: in our test on one face of a metal, it went from 0.8 to 1.9 N/m with the mesh and the thickness.", "The cut breaks 37.0 Ta–Ta (2.78 to 3.29 Å), 16.4 Ta–Ni (2.62 Å) and 4.1 Ni–Ni (2.42 Å) bonds per nm², for the two new faces together.", "The slab is bare and stoichiometric. A learned potential (PET-OMat) chose its cut and starting positions, from which r²SCAN relaxed it. A reconstruction may have been missed, and no other thickness was tried.", "The values leave out spin–orbit coupling."], "values": {"surface_energy_J_per_m2": 3.0, "work_function_eV": 4.33, "tensile_surface_stress_averaged_over_directions_N_per_m": 2.9, "outer_atoms_move_out_from_slab_middle_A": {"Ta": -0.2}}, "structure": {"cell": {"a": 6.19, "c": 4.84}, "sites": [["Ta", "8h", 0.1591, 0.6591, 0], ["Ni", "4a", 0, 0, 0.25]], "relaxed_in": "r²SCAN", "starting_structure": "a measured one from the Crystallography Open Database", "slab": {"atoms": 24, "thickness_A": 15.3, "surface_cell": {"a": 5.0, "b": 5.0, "gamma": 76.5}}}, "ground_state": {"method": "r²SCAN", "program": "dft", "energy_above_hull_meV_per_atom": 0, "magnetic_order": "none"}, "run_times": {"this_property": ["The learned potential PET-OMat, first guess at the structure, which DFT may not use (6 atoms): 9 s on 4 vCPUs (Intel Xeon).", "The learned potential PET-OMat, screening and relaxations of candidate slabs, 3 runs (at most 112 atoms): from 22 s (1 face) to 1.7 min (13 faces) on 16 vCPUs (Intel Xeon), summing to 2.5 min.", "r²SCAN relaxation in a fixed cell, 3 runs (cell with vacuum): from 4.2 min (24 atoms, 64 k-points, 4 steps) to 6.0 min (30 atoms, 40 k-points, 6 steps) on 16 vCPUs (Intel Xeon), summing to 16 min.", "r²SCAN single point, 3 runs (cell with vacuum): from 83 s (24 atoms, 121 k-points) to 1.9 min (24 atoms, 144 k-points) on 16 vCPUs (Intel Xeon), summing to 5.0 min.", "r²SCAN single point, 3 runs (6 atoms): from 46 s (2,160 k-points) to 66 s (2,079 k-points) on 4 vCPUs (AMD EPYC), summing to 2.6 min.", "Together these used 6.4 vCPU-hours.", "These runs were for 3 cuts of its faces together."]}}